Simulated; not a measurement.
{"formula": "K2YGaBr6", "space_group": "R3", "property": "Bader charges", "method": {"name": "r²SCAN+rVV10, with Bader's analysis of the density", "program": "our DFT code", "known_error": "In our tests on over 100 crystals, our DFT code's and VASP's mean charges of an element differed by 0.01 e in the median, and by about 0.3 e at most, in perchlorates, where our DFT code's match a calculation with all the electrons."}, "notes": ["A Bader charge is not an oxidation state: in a salt it's usually smaller, and in an alloy it also counts how the atoms share the space.", "Our own script averages the atoms' charges, and gives any maximum of the density on a bond between two like atoms of a non-metal or metalloid to those atoms.", "The remaining notes are on the crystal's structure and ground state.", "The gap of a halide in r²SCAN+rVV10 is typically 25 to 35% too narrow, by our tests."], "values": {"mean_charges_e": {"K": 0.86, "Y": 2.09, "Ga": 0.7, "Br": -0.75}, "mean_basin_volumes_Å3": {"K": 22.7, "Y": 14.7, "Ga": 23.5, "Br": 42.9}}, "structure": {"cell": {"a": 7.928, "c": 19.338}, "sites": [["K", "3a", 0, 0, 0], ["K", "3a", 0, 0, 0.4873], ["Y", "3a", 0, 0, 0.7077], ["Ga", "3a", 0, 0, 0.2148], ["Br", "9b", 0.0125, 0.4063, 0.4519], ["Br", "9b", 0.0741, 0.7082, 0.2867]], "relaxed_in": "r²SCAN+rVV10", "starting_structure": "a calculated one from the Alexandria database"}, "ground_state": {"method": "r²SCAN+rVV10", "program": "our DFT code", "energy_above_hull_meV_per_atom": 78, "magnetic_order": "none"}, "notes_on_the_results": {"notes": ["The basins leave out 3% of the cell, where the density is under 0.001 electrons per bohr³."]}, "run_times": {"this_property": ["Our DFT code, r²SCAN+rVV10 single point with Bader charges (10 atoms, 5×5×5 k-mesh): 50 s on 4 vCPUs (Intel Xeon)."]}}